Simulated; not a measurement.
{"formula": "LiMn2O2(SO4)2", "space_group": "P1", "property": "effective masses", "method": {"name": "r²SCAN+U without spin–orbit coupling or phonons, as the bare bands' conductivity masses, averaged over each edge's carriers at 300 K", "program": "The DFT code and BoltzTraP2 26.3.1"}, "notes": ["A carrier's mass is the harmonic mean over directions.", "The distance to the next band is the least at one k-point, among the states within 0.1 eV of the edge.", "The moments are held in their order, which a real crystal may have lost at 300 K. Another order, even of nearly the same energy, can halve or double a heavy mass.", "Values are capped at 50 mₑ. A heavier mass is only rough, and the interpolation's noise can make it far too light.", "These masses can depend strongly on the U, and with the same U two codes differed by a quarter in one of our tests. Real carriers in such a crystal may hop as small polarons, which are left out.", "The remaining notes are on the crystal's structure and ground state.", "In our tests on oxides, the gap in r²SCAN with a U missed measured ones by 0.5 eV on average, and was about as often too wide as too narrow.", "r²SCAN+U can choose the wrong magnetic order, or give one to a crystal that really has none."], "caution": "Some of these results are doubtful; see the notes after them.", "values": {"electron_mass_mₑ": 0.74, "electron_masses_by_direction_mₑ": {"along c": 0.25, "at 12° from the normal to the bc plane": "over 50", "at 2° from the normal to the ac plane": "over 50"}, "electron_density_of_states_mass_mₑ": 4.5, "effective_density_of_conduction_states_at_300_K_per_cm3": 2.4e+20, "distance_to_the_next_conduction_band_of_its_spin_eV": 1.68, "hole_mass_mₑ": 3.4, "hole_masses_by_direction_mₑ": {"at 11° from [10−1]": 2.0, "at 4° from [101]": 2.8, "normal to the ac plane": 42}, "hole_density_of_states_mass_mₑ": 6.9, "effective_density_of_valence_states_at_300_K_per_cm3": 4.6e+20, "distance_to_the_next_valence_band_of_its_spin_eV": 0.1}, "structure": {"cell": {"a": 5.265, "b": 5.36, "c": 6.738, "alpha": 105.32, "beta": 105.32, "gamma": 98.6}, "sites": [["Li", "1a", 0, 0, 0], ["Mn", "1a", 0.7784, 0.3959, 0.8285], ["Mn", "1a", 0.79, 0.4078, 0.3336], ["S", "1a", 0.1271, 0.0676, 0.5785], ["S", "1a", 0.4573, 0.7431, 0.0898], ["O", "1a", 0.1047, 0.2654, 0.4603], ["O", "1a", 0.046, 0.7988, 0.4241], ["O", "1a", 0.1799, 0.6941, 0.9392], ["O", "1a", 0.4055, 0.1237, 0.7223], ["O", "1a", 0.5255, 0.0106, 0.2459], ["O", "1a", 0.4642, 0.5341, 0.196], ["O", "1a", 0.657, 0.727, 0.9664], ["O", "1a", 0.713, 0.4915, 0.586], ["O", "1a", 0.8629, 0.3149, 0.0788], ["O", "1a", 0.9452, 0.0934, 0.718]], "relaxed_in": "r²SCAN+U (U = 1.7 eV on Mn)", "starting_structure": "a calculated one from the Alexandria database"}, "ground_state": {"method": "r²SCAN+U", "program": "dft", "energy_above_hull_meV_per_atom": 76, "magnetic_order": "antiferromagnetic"}, "notes_on_the_results": {"notes": ["Electrons: 0.25 mₑ along c, 80 at 12° from the normal to the bc plane and 760 at 2° from the normal to the ac plane, with a harmonic mean of 0.74. Their density-of-states mass, with all bands and valleys, is 4.51 mₑ. At the edge's own wavevector, the next band of its spin lies 1.89 eV higher. Among the states within 0.1 eV of the edge, that vertical distance falls to about 1.68 eV.", "The gap of these bands, 0.25 eV, is well under HSE06's, 1.65, but HSE06 can overstate the gaps of such compounds, so either may be the nearer.", "The real crystal may be a metal, without these band edges.", "The magnetic cell is twice as large as the crystal's primitive cell. That folds the bands, so the next band can be the same one, brought from another wavevector.", "The remaining notes are on the crystal's structure and ground state.", "The crystal's relaxation moved far from the starting structure."], "on_the_method": {"known_error": "We have no test on magnets or on bands as narrow as its holes', whose masses depend strongly on the functional and the U, and whose real carriers often hop as small polarons."}}, "run_times": {"this_property": ["r²SCAN+U single point with band energies, 5 runs (30 atoms, 140 k-points, spin-polarised): from 1.7 min (bands at 272 k-points) to 6.2 min (bands at 320 k-points) on 16 vCPUs (Intel Xeon), summing to 17 min.", "BoltzTraP2, band interpolation and Boltzmann transport (30 atoms, 8 bands, 623 irreducible k-points): 11 s on 4 vCPUs (AMD EPYC).", "Together these used 4.6 vCPU-hours."]}}